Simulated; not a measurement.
{"formula": "Rb3Sr2NpTe6", "space_group": "C2/m", "property": "Mössbauer parameters", "of": {"nucleus": "237Np"}, "method": {"name": "r²SCAN+rVV10", "program": "dft", "known_error": "In our tests its isomer shifts missed 6 measured ones by 6 mm/s on average, of a range of 92."}, "notes": ["The parameters are for atoms at rest. They are calculated with harder PAW data than usual. Velocities are for the γ ray of 59.54 keV. The coupling is eQVzz, for the ground level's tabulated quadrupole moment Q of +3886 mb (Stone, IAEA, INDC(NDS)-0833, 2021).", "The isomer shift is against NpAl₂, from the density at the nucleus by a straight line that is fitted to the measured shifts of 6 sites. So few sites, of which only one is in a metal, make the known error itself unsure. The one of Np(VI) was missed by 16 mm/s when it was left out of the fit. We haven't compared this nucleus's calculated couplings with measured ones.", "Spin–orbit coupling is left out, which can move the gradients at and beside Np and Te. In our tests it moved some heavy elements' by next to nothing, and Bi's in Bi₂Se₃ by over half.", "The gradients are those of the magnetic state, whose order, uneven filling of the orbitals or slight distortion can give a site a gradient or an asymmetry that the structure's symmetry forbids.", "The remaining notes are on the crystal's structure and ground state.", "A partly filled 5f shell has several states in r²SCAN, and a calculation can end in one that is up to 0.1 eV per atom above the lowest, with another gap and another ranking of the magnetic orders.", "The ground state's moments on neptunium are the spins alone, without the orbital moments that spin–orbit coupling brings. The real moments on neptunium, and their order, may be quite different, or they may vanish.", "Spin–orbit coupling, which is left out, splits the 5f bands of neptunium, and may change the band gap markedly.", "r²SCAN+rVV10 can choose the wrong magnetic order, or give one to a crystal that really has none."], "caution": "The crystal's structure or ground state is in some doubt; see the notes after the results.", "structure": {"cell": {"a": 8.078, "b": 13.955, "c": 8.911, "beta": 107.5}, "sites": [["Rb", "2a", 0, 0, 0], ["Rb", "4g", 0, 0.3246, 0], ["Sr", "4h", 0, 0.1654, 0.5], ["Np", "2d", 0, 0.5, 0.5], ["Te", "4i", 0.2664, 0, 0.7123], ["Te", "8j", 0.2223, 0.3461, 0.7086]], "relaxed_in": "r²SCAN+rVV10", "starting_structure": "a calculated one from the Alexandria database"}, "values": {"sites": {"Np": {"isomer_shift_mm_per_s": -1, "quadrupole_coupling_mm_per_s": null}}}, "ground_state": {"method": "r²SCAN+rVV10", "program": "dft", "energy_above_hull_meV_per_atom": 67, "magnetic_order": "antiferromagnetic"}, "notes_on_the_results": {"notes": ["At Np the calculation gives a quadrupole coupling eQVzz of +6.90 mm/s, from Vzz = +3.52 along a and η = 0.34, with Vzz in 10²¹ V/m².", "No quadrupole coupling is given as a value, since the f shell may be partly filled, and this calculation can't be relied on for which of its orbitals are filled.", "No hyperfine field is given, since at Np it usually comes mostly from the 5f electrons' orbital moment, which needs spin–orbit coupling.", "The remaining notes are on the crystal's structure and ground state.", "In r²SCAN+rVV10, a gap as narrow as this crystal's is often half the real one, or less."]}, "run_times": {"this_property": ["r²SCAN+rVV10 single point with electric field gradients (24 atoms, 48 k-points, spin-polarised, 800 eV cutoff): 7.6 min on 32 vCPUs (Intel Xeon)."]}}